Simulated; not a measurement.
{"formula": "TaMnRuRh", "space_group": "F-43m", "property": "surface energy and work function", "of": {"face": "(1 0 0)", "terminations": ["RuRh, with TaMn at 1.55 Å beneath it as cut", "TaMn, with RuRh at 1.55 Å beneath it as cut"]}, "method": {"name": "r²SCAN on a slab", "program": "dft", "known_error": "In our r²SCAN tests on four faces of Fe and Ni, work functions were 0.25 to 1.0 eV too low, and Fe's mean surface energy matched measurement; other magnets' are untested."}, "notes": ["The slab was started in the crystal's magnetic order, and no other was tried at the face.", "The surface stress is rough: in our test on one face of a metal, it went from 0.8 to 1.9 N/m with the mesh and the thickness.", "The moments are sizes, for each element's outermost atoms, however deep those lie. Each is within a sphere whose radius is about 0.4 of its atom's shortest bond, so a change in that bond at the face changes the value by that alone.", "The cut breaks 10.4 Mn–Rh (2.68 Å), 10.4 Mn–Ru (2.68 Å), 10.4 Ru–Rh (3.10 Å), 10.4 Ta–Mn (3.10 Å), 10.4 Ta–Rh (2.68 Å) and 10.4 Ta–Ru (2.68 Å) bonds per nm², for the two new faces together.", "The slab's two sides differ, so its energy and stress are their means, and any pair of numbers is in the order of the terminations.", "The slab is bare and stoichiometric. A learned potential (PET-OMat) chose its cut and starting positions, from which r²SCAN relaxed it, with its middle held. A reconstruction may have been missed, and no other thickness was tried.", "The values leave out spin–orbit coupling.", "The remaining notes are on the crystal's structure and ground state.", "r²SCAN can give a metal moments that are too large, or that the real one lacks, and can choose the wrong order."], "structure": {"cell": {"a": 6.198}, "sites": [["Ta", "4a", 0, 0, 0], ["Mn", "4b", 0.5, 0.5, 0.5], ["Ru", "4c", 0.25, 0.25, 0.25], ["Rh", "4d", 0.75, 0.75, 0.75]], "relaxed_in": "r²SCAN", "starting_structure": "a calculated one from the Alexandria database", "slab": {"atoms": 16, "thickness_A": 12.4, "surface_cell": {"a": 4.38, "b": 4.38, "gamma": 90.0}}}, "values": {"mean_surface_energy_J_per_m2": 2.94, "work_function_eV": [4.2, 4.15], "mean_tensile_surface_stress_averaged_over_directions_N_per_m": 2.5, "outer_atoms_move_out_from_slab_middle_A": [{"Ru": -0.2, "Rh": -0.15}, {"Ta": -0.17, "Mn": 0.11}], "moment_within_spheres_of_topmost_atoms_μB": [{"Ru": 0.2, "Rh": 0.42, "Mn": 3.68}, {"Ru": 0.37, "Rh": 0.32, "Mn": 4.21}], "their_moment_within_spheres_in_the_crystal_μB": [{"Ru": 0.47, "Rh": 0.46, "Mn": 3.97}, {"Ru": 0.47, "Rh": 0.46, "Mn": 3.97}]}, "ground_state": {"method": "r²SCAN", "program": "dft", "energy_above_hull_meV_per_atom": 0, "magnetic_order": "ferromagnetic"}, "notes_on_the_results": {"notes": ["Another cut of this face gives 2.85 J/m²."]}, "run_times": {"this_property": ["The learned potential PET-OMat, first guess at the structure, which DFT may not use (4 atoms): 7 s on 4 vCPUs (AMD EPYC).", "The learned potential PET-OMat, screening and relaxations of candidate slabs, 3 runs (at most 96 atoms): from 29 s (1 face) to 57 s (8 faces) on 16 vCPUs (AMD EPYC), summing to 1.9 min.", "r²SCAN relaxation in a fixed cell, 5 runs (spin-polarised, cell with vacuum, 5 steps): from 15 s (12 atoms, 81 k-points) to 1.8 min (32 atoms, 36 k-points) on 16 vCPUs, summing to 4.3 min.", "r²SCAN single point, 7 runs (spin-polarised): from 30 s (8 atoms, 1,701 k-points) to 4.2 min (32 atoms, 81 k-points, cell with vacuum) on 16 vCPUs, summing to 12 min.", "r²SCAN single point, 3 runs (4 atoms, spin-polarised): from 56 s (3,211 k-points) to 4.3 min (3,510 k-points) on 4 vCPUs, summing to 7.6 min.", "Together these used 5.4 vCPU-hours.", "These runs were for 5 cuts of its faces together."]}}